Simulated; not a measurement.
{"formula": "Cs3Cr2Cl9", "space_group": "P6_3/mmc", "property": "band gap and magnetic moments under pressure", "method": {"name": "r²SCAN+U+rVV10 (U = 1 eV on Cr), from cells of slightly less and more volume with the shape and atoms relaxed, at 0 K", "program": "dft", "known_error": "In our tests of r²SCAN on nine mostly stiff crystals without moments, the gap's dE/d ln V was on average 1.0 eV from the measured one and its dE/dP 7 meV per GPa, though a soft crystal's error per GPa can be many times that, and those tests say nothing of a magnet's slopes."}, "notes": ["The remaining notes are on the crystal's structure and ground state.", "In our tests on five chlorides and bromides, the gap in r²SCAN with a U was up to 1.5 eV too narrow.", "r²SCAN+U+rVV10 can choose the wrong magnetic order, or give one to a crystal that really has none."], "caution": "Some of these results are doubtful; see the notes after them.", "values": {"gap_slope_with_pressure_meV_per_GPa": -49.5, "gap_slope_with_log_volume_eV": 0.8, "least_direct_gap_slope_with_log_volume_eV": 0.8, "log_moment_slope_with_log_volume": 0.04, "hydrostatic_bulk_modulus_GPa": 16.2}, "structure": {"cell": {"a": 7.155, "c": 17.73}, "sites": [["Cs", "2b", 0, 0, 0.25], ["Cs", "4f", "1/3", "2/3", 0.0771], ["Cr", "4f", "1/3", "2/3", 0.661], ["Cl", "6h", 0.5159, 0.0318, 0.25], ["Cl", "12k", 0.1776, 0.3552, 0.5914]], "relaxed_in": "r²SCAN+U+rVV10 (U = 1 eV on Cr)", "starting_structure": "a measured one from the Crystallography Open Database"}, "ground_state": {"method": "r²SCAN+U+rVV10", "program": "dft", "energy_above_hull_meV_per_atom": 0, "band_gap_eV": 2.85, "magnetic_order": "antiferromagnetic"}, "notes_on_the_results": {"notes": ["With 2% less and more volume (steps of 0.02 in ln V), and the shape and atoms relaxed, in the same magnetic order, the pressure changes by +0.35 and −0.30 GPa, which is a bulk modulus of 16.2 GPa. Each 1% of volume changes a by 0.31% and c by 0.38%.", "The r²SCAN+U+rVV10 gap changes by −16 meV when squeezed and by +16 meV when stretched, so dE/d ln V is 0.80 eV and dE/dP is −49.5 meV per GPa.", "The gap stays direct, so the least direct gap has nearly the same slope.", "The integral of the spin density's size, which is 0.49 μB per atom, changes by −0.09% when squeezed and by +0.08% when stretched, so d ln m/d ln V is 0.04.", "A slope of under 1 eV in the volume is within the method's error, so even its sign is unsure."]}, "run_times": {"this_property": ["r²SCAN+U+rVV10 relaxation in a fixed cell, 6 runs (56 atoms, 36 k-points, spin-polarised): from 59 s (3 steps) to 1.8 min (4 steps) on 16 vCPUs (AMD EPYC), summing to 8.5 min.", "r²SCAN+U+rVV10 single point with band energies, 3 runs (56 atoms, 36 k-points, spin-polarised): from 63 s to 90 s (both of those: bands at 17 k-points) on 16 vCPUs (AMD EPYC), summing to 4.0 min.", "Together these used 3.3 vCPU-hours."]}}